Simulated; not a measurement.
{"fragment": "cyclo[C(CH2)CHCHCHCH]", "formula": "C6H6", "face": "HfN(100)", "about": "Part of a network of reactions for the thermal atomic layer deposition of HfN on itself. The slab was cut from the crystal at rev-vdW-DF2's lattice (a = 4.529 Å), and is 6.9 Å thick, with its lowest 50% of atoms held and Hf and N outermost. In rev-vdW-DF2 it had the lowest surface energy of 6 endings with the film's own formula, of 6 low-index faces that aren't polar, each in its smallest cell. In rev-vdW-DF2's tests of this slab with Cl, CO and an adatom, a finer k-mesh than the energies' moved an energy of adsorption by up to 0.02 eV (1.1%), a wider cell (where the site was the same) by 0.01 eV (0.6%), and more held layers by 0.07 eV (3.0%), where the percentages are of those energies' mean size. Its low work function can bring the program's warning of density in the vacuum, but 7.5 Å more vacuum moved the energies of NH₃, NH₂ and Br by at most 0.001 eV (0.1% of their binding). Vibrations are taken on a rigid slab, so by the reduced mass the stretch of a bond to one of its N, other than H's, can be a quarter or more too low.", "method": "Plane-wave PAW DFT. rev-vdW-DF2 made the structures and vibrations, from starts that learned potentials proposed, and r²SCAN+rVV10, optB88-vdW and RPBE are single points on those structures. optB88-vdW is close kin to rev-vdW-DF2, so their agreement shows little, and RPBE has no dispersion, so it binds large fragments too weakly. A star marks what is adsorbed. Each fragment is alone in its cell on a clean face, where a film that grows is crowded and rough. Energies are electronic, with no zero-point energy unless they say so. The slab is Hf40N40, with its lowest 40 atoms held, in a cell of 1.03 nm² by 22.5 Å, with a dipole correction. Its k-mesh is 2×2 shifted for structures and 3×3 for energies, which are extrapolated from a Gaussian smearing of 0.2 eV. Each energy had a search for lower electronic states. rev-vdW-DF2's also tested for a magnet, and the other methods have spin only where it found one. Free molecules and solids were relaxed in rev-vdW-DF2 too, in cells and meshes of their own, and each method has one cutoff for them and the slab. Atoms count as bonded within 1.22 times the sum of their covalent radii plus 0.1 Å, and hollows of different stacking aren't told apart. Wavenumbers are with the slab held still, so by the reduced mass the stretch of a bond to one of its atoms is too low, by up to about half where that atom is much the lighter.", "search": "The learned potential PET-MAD relaxed 112 starts, which were made by docking it at random sites. It then tried 96 changes to the lowest. Another learned potential relaxed 144 more starts. DFT relaxed 3 of the proposed structures.", "known_errors": ["Against 9 binding energies of H, O and small molecules on Ru, Rh and Ir, derived from measurements, the mean absolute error was 0.33 eV (29% of the mean size) in rev-vdW-DF2, 0.49 (43%) in r²SCAN+rVV10, 0.33 (29%) in optB88-vdW and 0.29 (25%) in RPBE. In rev-vdW-DF2, all of them were too strong. RPBE's error is mostly that of NH₃ and two alkanes, which it binds too weakly or not at all. In rev-vdW-DF2, 7 differences between them of over 0.2 eV (0.61 on average) were 25% off, and 100% had the right sign. So rev-vdW-DF2 missed our pass mark (0.2 eV and 25%, with differences under 50% off and 85% right in sign). Trends between faces are barely tested. No measured case had a halogen, a precursor or a large ligand, or was on Mo or a compound.", "A random 75 early fragments were searched again, about three times as hard and from another seed. In rev-vdW-DF2 that found a state over 0.1 eV lower (3% of a mean formation energy) in 6 of them, by at most 0.8 eV. The larger ones among them had had about 50 to 65 starts on PET-MAD, where later ones have 112."], "adsorption_energy_eV": {"reaction": "cyclo[C(CH2)CHCHCHCH](g) → cyclo[C(CH2)CHCHCHCH]*", "rev-vdW-DF2": -3.27, "r²SCAN+rVV10": -3.9, "optB88-vdW": -3.44, "RPBE": -1.99, "range": "1.91 eV, 61% of their mean size (0.63 eV without RPBE)", "signs": "agree"}, "formation_energy_eV": {"reaction": "6 CH4(g) → cyclo[C(CH2)CHCHCHCH]* + 9 H2(g)", "rev-vdW-DF2": 4.57, "r²SCAN+rVV10": 4.94, "optB88-vdW": 4.33, "RPBE": 6.44, "range": "2.11 eV, 42% of their mean size (0.61 eV without RPBE)", "signs": "agree"}, "desorption": {"about": "Whole, by detailed balance with an ideal gas, assuming that every collision sticks with no barrier, on 15 sites a nm². It may react sooner. The adsorbate's atoms vibrate harmonically on a rigid slab, with imaginary modes and those under 50 cm⁻¹ raised to that, which understates the entropy of what is loosely bound.", "°C": [200, 300, 400], "rev-vdW-DF2_zero_point_change_on_adsorbing_eV": -0.04, "free_energy_of_adsorption_at_10_Pa_eV": {"rev-vdW-DF2": [-1.97, -1.69, -1.43], "r²SCAN+rVV10": [-2.6, -2.33, -2.06], "optB88-vdW": [-2.14, -1.87, -1.6], "RPBE": [-0.69, -0.42, -0.15]}, "log10_rate_constant_per_s": {"rev-vdW-DF2": [-17.0, -11.0, -6.8], "r²SCAN+rVV10": [-23.7, -16.5, -11.5], "optB88-vdW": [-18.8, -12.5, -8.1], "RPBE": [-3.4, 0.2, 2.7], "range": [20.3, 16.7, 14.2], "range_without_RPBE": [6.7, 5.5, 4.7]}}, "in_rev-vdW-DF2": {"bonded": "C to 1 Hf (×6)", "bonds_to_the_slab_Å": {"C1–Hf(s)": [2.34], "C4–Hf(s)": [2.83], "C5–Hf(s)": [2.67], "C7–Hf(s)": [2.77], "C9–Hf(s)": [2.78], "C11–Hf(s)": [2.67]}, "own_bonds_Å": {"C1–C4": 1.46, "C4–C5": 1.44, "C5–C7": 1.45, "C7–C9": 1.4, "C4–C11": 1.44, "C9–C11": 1.45}, "bader_charge_e": -1.2, "bader_charges_e": {"C1": -0.36, "C4": -0.04, "C5": -0.25, "C7": -0.16, "C9": -0.15, "C11": -0.25}, "work_function_eV": {"clean": 2.87, "with_it": 3.32}, "d_band_centre_of_the_bonded_atoms_when_clean_eV": 1.44, "largest_move_of_a_slab_atom_Å": 0.22, "wavenumbers_cm-1": "76 81 94 204 243 304 338 394 550 573 576 600 660 672 717 798 835 875 903 964 984 1006 1062 1182 1195 1288 1352 1371 1414 1425 2955 3014 3038 3039 3090 3107", "poses_and_their_eV_above_it_on_the_structures_mesh": [["C to 1 Hf (×6)", 0.0], ["C to 1 Hf (×6)", 0.12], ["C to 1 Hf (×4)", 0.42]], "structure_Å": "C1 0.00 0.00 2.41; H2 0.59 -0.82 2.83; H3 -1.02 0.00 2.82; C4 0.66 1.29 2.48; C5 0.01 2.58 2.43; H6 -1.01 2.74 2.81; C7 1.05 3.59 2.48; H8 0.88 4.66 2.64; C9 2.29 2.95 2.48; H10 3.25 3.45 2.64; C11 2.08 1.52 2.43; H12 2.81 0.79 2.80; Hf(s) 0.00 -0.02 0.07; Hf(s) -0.95 3.03 -0.02; Hf(s) 2.04 4.06 -0.06; Hf(s) 3.01 1.05 -0.02"}, "run_times": ["a search for a fragment's poses with the learned potential PET-MAD (92 atoms): 439 s on 16 vCPUs (Intel Xeon).", "relaxations with a learned potential, and not DFT (92 atoms): 19 s on one shared H100.", "rev-vdW-DF2 relaxation of a slab, 4 runs (80 to 92 atoms): 41 to 363 s each on 16 vCPUs (AMD EPYC, Intel Xeon).", "rev-vdW-DF2 single point on a slab, with a search for lower electronic states, 3 runs (80 to 92 atoms): 29 to 813 s each on 16 vCPUs (AMD EPYC, Intel Xeon).", "r²SCAN+rVV10 single point on a slab, with a search for lower electronic states, 2 runs (80 to 92 atoms): 263 to 399 s each on 16 vCPUs (AMD EPYC, Intel Xeon).", "optB88-vdW single point on a slab, with a search for lower electronic states, 2 runs (80 to 92 atoms): 66 to 164 s each on 16 vCPUs (AMD EPYC, Intel Xeon).", "RPBE single point on a slab, with a search for lower electronic states, 2 runs (80 to 92 atoms): 51 to 148 s each on 16 vCPUs (AMD EPYC, Intel Xeon).", "rev-vdW-DF2 force constants of an adsorbate by finite differences in the DFT code, 2 runs (92 atoms): 489 to 923 s each on 16 vCPUs (AMD EPYC, Intel Xeon)."]}